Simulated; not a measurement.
{"formula": "K2NaBiSb2", "space_group": "Ibam", "property": "relaxed structure and formation energy", "method": {"name": "r²SCAN+rVV10", "program": "our DFT code"}, "notes": ["A learned potential took the relaxation's first steps, and DFT finished it. No distortion of lower symmetry was looked for, except any that an order of spins or orbitals brings, so the crystal may be unstable against one.", "The values with spin–orbit coupling rest on a further run, with no atom moved. All the others leave it out. In our tests on six compounds, our DFT code and VASP differed by 0.01 eV per atom on average in the coupling's effect on the formation energy.", "The hull is built from a list of measured and predicted phases of these elements, in the same method. Most of those were relaxed by a learned potential and then loosely by DFT, which in a few left the potential's cell as it was.", "Without spin–orbit coupling, which lowers free atoms of Tl, Pb, Bi and Po, the cohesive energy is too high.", "Our list of phases has no other structure of this formula, so none was compared.", "Its two gaps alone don't show whether spin–orbit coupling has inverted the bands.", "Without spin–orbit coupling, the gap in r²SCAN+rVV10 of a compound of Pb, Bi or Po can be far wider than the real one, as it is in PbTe and Bi₂Te₃.", "With spin–orbit coupling a gap in r²SCAN+rVV10 is usually too narrow, unless the bands are inverted, so it needn't be nearer the real one than the gap without."], "caution": "Some of these results are doubtful; see the notes after them.", "values": {"formation_energy_eV_per_atom": -0.461, "energy_above_hull_meV_per_atom": 46, "cohesive_energy_eV_per_atom": 2.31, "band_gap_eV": 0.45, "gap_is_direct": false, "least_direct_gap_eV": 0.74, "density_g_per_cm3": 4.18, "volume_Å3_per_atom": 36.64, "magnetic_order": "none", "formation_energy_with_spin_orbit_eV_per_atom": -0.446, "band_gap_with_spin_orbit_eV": 0.3, "least_direct_gap_with_spin_orbit_eV": 0.45, "dimensions_of_bonding": 3, "is_polar": false, "nearest_neighbours_Å": {"Bi–Sb": 3.11, "Na–Sb": 3.2, "K–Sb": 3.57}, "neighbours": {"K": "5 Sb at 3.57 to 3.87 Å, 2 Na at 3.83 Å, 2 Bi at 3.87 Å and 4 K (2 at 4.39 and 2 at 4.50 Å)", "Na": "4 Sb at 3.20 Å, 2 Bi at 3.59 Å, 2 Na at 3.72 Å and 4 K at 3.83 Å", "Bi": "4 Sb at 3.11 Å, 2 Na at 3.59 Å, 2 Bi at 3.72 Å and 4 K at 3.87 Å", "Sb": "2 Bi at 3.11 Å, 2 Na at 3.20 Å and 5 K at 3.57 to 3.87 Å"}, "lowest_mixture_of_other_formulas": [{"formula": "KSb", "space_group": "P2_1/c", "share_of_atoms": 0.667, "formation_energy_eV_per_atom": -0.567, "structure_is_from": "the Materials Project"}, {"formula": "NaBi", "space_group": "P4/mmm", "share_of_atoms": 0.333, "formation_energy_eV_per_atom": -0.387, "structure_is_from": "the Materials Project"}], "energy_above_that_mixture_meV_per_atom": 46}, "structure": {"cell": {"a": 7.171, "b": 16.469, "c": 7.446}, "sites": [["K", "8j", 0.243, 0.1731, 0], ["Na", "4a", 0, 0, 0.25], ["Bi", "4b", 0.5, 0, 0.25], ["Sb", "8j", 0.2396, 0.39, 0]], "relaxed_in": "r²SCAN+rVV10", "before_relaxation": {"source": "a calculated one from the Alexandria database", "space_group": "Ibam", "cell": {"a": 7.275, "b": 16.767, "c": 7.54}, "sites": [["K", "8j", 0.2429, 0.1739, 0], ["Na", "4a", 0, 0, 0.25], ["Bi", "4b", 0.5, 0, 0.25], ["Sb", "8j", 0.2372, 0.3909, 0]]}}, "repeats": [{"of": "relaxation and ground state", "report": ["VASP relaxed K₂NaBiSb₂ again in r²SCAN+rVV10, from our DFT code's structure but with its own starting spins, with VASP's own PAW files and energies of the elements. Our DFT code's values are in brackets.", "It has space group Ibam, with a = 7.166 Å (7.171 Å), b = 16.468 Å (16.469 Å), c = 7.445 Å (7.446 Å), and no atom shifted by more than 0.005 Å within the cell.", "Formation energy: −0.466 eV per atom (−0.461).", "Volume: 36.60 Å³ per atom (36.64).", "Gap: 0.45 eV (0.45)."], "run_times": {"this_calculation": ["The learned potential PET-OMat, finite-difference Hessian to precondition DFT's relaxation, 2 runs (12 atoms): 11 to 15 s each on 4 vCPUs (Intel Xeon)."]}}], "notes_on_the_results": {"notes": ["With a gap as narrow as this crystal's, r²SCAN+rVV10 can put the wrong valley lowest, as it does in Ge.", "The formation energy is relative to bcc K, bcc Na, rhombohedral Bi and rhombohedral Sb.", "No moments survive from a start with parallel spins.", "The band gap is indirect, from a point near k = (0.58, 0.04, 0) to Γ. The least direct gap lies at a point near k = (0.4, 0.94, 0). Here k is in the reciprocal axes of the conventional cell."], "on_the_method": {"known_error": "On compounds with a large volume per atom in our tests, it missed measured formation enthalpies by 0.06 eV per atom and volumes by 1.7% on average. Its competing phases and elements may have used any of our builds. Put on one zero, their energies agreed within 0.13 meV per atom in nine of ten, but about one magnetic run in fifty ended in another state."}}, "run_times": {"relaxation_and_ground_state": ["The learned potential PET-MAD, first guess at the structure, which DFT may not use (12 atoms): 17 s on 4 vCPUs (Intel Xeon).", "Our DFT code, r²SCAN+rVV10 single point, 2 runs (12 atoms): 16 s (32 k-points) and 20 s (24 k-points, spin-polarised) on 4 vCPUs (Intel Xeon).", "Our DFT code, r²SCAN+rVV10 relaxation, 2 runs (12 atoms): 6 s (96 k-points, 2 steps) and 11 s (48 k-points, 6 steps) on 16 vCPUs (Intel Xeon).", "Our DFT code, r²SCAN+rVV10 single point with band energies, 2 runs (12 atoms, 72 k-points): 14 s (bands at 55 k-points) and 20 s (bands at 49 k-points) on 16 vCPUs (Intel Xeon).", "Our DFT code, r²SCAN+rVV10 single point with band energies (12 atoms, 72 k-points, bands at 11 k-points): 25 s on 4 vCPUs (Intel Xeon).", "Our DFT code, r²SCAN+rVV10+SOC single point with band energies, 2 runs (12 atoms, 32 k-points): 12 s (with a search for the band edges over many further k-points) and 17 s (bands at 12 k-points) on 16 vCPUs.", "Together these used 27 vCPU-minutes."]}}